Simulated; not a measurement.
{"series": "A molecule breaks one of a surface atom's bonds (the etchant: H₂O; the proton's relay: none; the surface: Ge(100)-(2×1), with one H on each dimer atom; the site: 1; the atom's end groups: F; the atom's bonds to the solid: 3; the kind of bond: one to the solid)", "what_changes": "the bond", "about": "These values are gathered from the members' own records, and the series may have further members that aren't given here. A pair of members is compared in the methods that have both. The methods disagree on it if two put it in opposite orders, each by more than any stated margin, and it's otherwise too close to tell if one is within that margin. Signs are counted likewise. A percentage is null where the mean size is within the margin. Agreement between methods doesn't show that they're right.", "quantities": [{"quantity": "the barrier from the lowest earlier minimum on the surface to the saddle, in eV", "methods_and_checks": ["Plane-wave PAW DFT on slabs in VASP 6.6.1, with no zero-point terms. A learned potential proposed the structures, r²SCAN+rVV10 converged them, and any other method is a single point on those. Where 17 saddles from the same search were set against experiments, mostly for small molecules on silicon and metals, r²SCAN+rVV10's energy from the gas was off by 0.38 eV on average (70% of their mean size), and too low in 16. Against seven measured activation energies of eliminations from silanes, halodisilanes and germanes in the gas, r²SCAN+rVV10 with zero-point terms was off by 0.18 eV on average (8%), and missed our mark on the changes between like reactions (0.28 eV off, or about 100% of their mean size). On those molecules ωB97M-V (7%) and CCSD(T) (5%) met our marks. The highest step of one atom's removal didn't predict the measured activation energies of eight whole etches of Si and SiO₂, and missed our mark. Three of those, all by halogens or their atoms, had a stage for which no path to a stable product was found, and the other five were off by 0.8 eV on average (about 80%). These checks, and any counts of repeated searches, are from calculations in our DFT code, another code. The quickest 26 of 28 steps that were searched afresh in both codes had the same sort of outcome, though in one a search found only a part of the path. Their r²SCAN+rVV10 barriers and other energies differed by a mean 0.018 eV (under 2%), and by at most 0.05 eV but for two reaction energies (0.13 and 0.28 eV), whose searches probably found different products. The other 2 weren't compared. RPBE has no dispersion term, so can put a state that dispersion binds, as it does a large adsorbed molecule, far too high. The methods' agreement is therefore also counted without it. A value “on a cluster” is a hybrid's on the slab, corrected to the named method on a cluster that is cut from it, and so isn't independent of that hybrid's."], "members": [{"member": "to *Ge (a back bond)", "r²SCAN+rVV10": 1.61, "HSE06-D3(BJ)": 1.76, "rev-vdW-DF2": 1.58, "RPBE": 1.7, "ωB97M-V on a cluster": 1.81}, {"member": "to *GeH (a dimer bond)", "r²SCAN+rVV10": 1.12, "HSE06-D3(BJ)": 1.19, "rev-vdW-DF2": 1.03, "RPBE": 1.15, "ωB97M-V on a cluster": 1.22}], "agreement": {"margin": 0.03, "all methods but RPBE and ωB97M-V on a cluster": {"on_each_member's_sign": {"agree": 2, "disagree": 0}, "on_each_pair's_order": {"agree": 1, "disagree": 0}}, "all methods": {"on_each_member's_sign": {"agree": 2, "disagree": 0}, "on_each_pair's_order": {"agree": 1, "disagree": 0}}, "HSE06-D3(BJ) against r²SCAN+rVV10": {"on_each_member's_sign": {"agree": 2, "disagree": 0}, "on_each_pair's_order": {"agree": 1, "disagree": 0}, "mean_difference": 0.11, "mean_absolute_difference_as_percent_of_the_mean_size": 8.1, "mean_absolute_difference_in_changes_between_members_as_percent_of_their_mean_size": 16.3}, "rev-vdW-DF2 against r²SCAN+rVV10": {"on_each_member's_sign": {"agree": 2, "disagree": 0}, "on_each_pair's_order": {"agree": 1, "disagree": 0}, "mean_difference": -0.06, "mean_absolute_difference_as_percent_of_the_mean_size": 4.4, "mean_absolute_difference_in_changes_between_members_as_percent_of_their_mean_size": 12.2}, "RPBE against r²SCAN+rVV10": {"on_each_member's_sign": {"agree": 2, "disagree": 0}, "on_each_pair's_order": {"agree": 1, "disagree": 0}, "mean_difference": 0.06, "mean_absolute_difference_as_percent_of_the_mean_size": 4.4, "mean_absolute_difference_in_changes_between_members_as_percent_of_their_mean_size": 12.2}, "ωB97M-V on a cluster against r²SCAN+rVV10": {"on_each_member's_sign": {"agree": 2, "disagree": 0}, "on_each_pair's_order": {"agree": 1, "disagree": 0}, "mean_difference": 0.15, "mean_absolute_difference_as_percent_of_the_mean_size": 11.0, "mean_absolute_difference_in_changes_between_members_as_percent_of_their_mean_size": 20.4}}}, {"quantity": "the largest rise on the whole way from the reactants to the products, any desorption included, in eV", "methods_and_checks": ["Plane-wave PAW DFT on slabs in VASP 6.6.1, with no zero-point terms. A learned potential proposed the structures, r²SCAN+rVV10 converged them, and any other method is a single point on those. Where 17 saddles from the same search were set against experiments, mostly for small molecules on silicon and metals, r²SCAN+rVV10's energy from the gas was off by 0.38 eV on average (70% of their mean size), and too low in 16. Against seven measured activation energies of eliminations from silanes, halodisilanes and germanes in the gas, r²SCAN+rVV10 with zero-point terms was off by 0.18 eV on average (8%), and missed our mark on the changes between like reactions (0.28 eV off, or about 100% of their mean size). On those molecules ωB97M-V (7%) and CCSD(T) (5%) met our marks. The highest step of one atom's removal didn't predict the measured activation energies of eight whole etches of Si and SiO₂, and missed our mark. Three of those, all by halogens or their atoms, had a stage for which no path to a stable product was found, and the other five were off by 0.8 eV on average (about 80%). These checks, and any counts of repeated searches, are from calculations in our DFT code, another code. The quickest 26 of 28 steps that were searched afresh in both codes had the same sort of outcome, though in one a search found only a part of the path. Their r²SCAN+rVV10 barriers and other energies differed by a mean 0.018 eV (under 2%), and by at most 0.05 eV but for two reaction energies (0.13 and 0.28 eV), whose searches probably found different products. The other 2 weren't compared. RPBE has no dispersion term, so can put a state that dispersion binds, as it does a large adsorbed molecule, far too high. The methods' agreement is therefore also counted without it. A value “on a cluster” is a hybrid's on the slab, corrected to the named method on a cluster that is cut from it, and so isn't independent of that hybrid's."], "members": [{"member": "to *Ge (a back bond)", "r²SCAN+rVV10": 1.61, "HSE06-D3(BJ)": 1.76, "rev-vdW-DF2": 1.58, "RPBE": 1.7, "ωB97M-V on a cluster": 1.81}, {"member": "to *GeH (a dimer bond)", "r²SCAN+rVV10": 1.12, "HSE06-D3(BJ)": 1.19, "rev-vdW-DF2": 1.03, "RPBE": 1.15, "ωB97M-V on a cluster": 1.22}], "agreement": {"margin": 0.03, "all methods but RPBE and ωB97M-V on a cluster": {"on_each_member's_sign": {"agree": 2, "disagree": 0}, "on_each_pair's_order": {"agree": 1, "disagree": 0}}, "all methods": {"on_each_member's_sign": {"agree": 2, "disagree": 0}, "on_each_pair's_order": {"agree": 1, "disagree": 0}}, "HSE06-D3(BJ) against r²SCAN+rVV10": {"on_each_member's_sign": {"agree": 2, "disagree": 0}, "on_each_pair's_order": {"agree": 1, "disagree": 0}, "mean_difference": 0.11, "mean_absolute_difference_as_percent_of_the_mean_size": 8.1, "mean_absolute_difference_in_changes_between_members_as_percent_of_their_mean_size": 16.3}, "rev-vdW-DF2 against r²SCAN+rVV10": {"on_each_member's_sign": {"agree": 2, "disagree": 0}, "on_each_pair's_order": {"agree": 1, "disagree": 0}, "mean_difference": -0.06, "mean_absolute_difference_as_percent_of_the_mean_size": 4.4, "mean_absolute_difference_in_changes_between_members_as_percent_of_their_mean_size": 12.2}, "RPBE against r²SCAN+rVV10": {"on_each_member's_sign": {"agree": 2, "disagree": 0}, "on_each_pair's_order": {"agree": 1, "disagree": 0}, "mean_difference": 0.06, "mean_absolute_difference_as_percent_of_the_mean_size": 4.4, "mean_absolute_difference_in_changes_between_members_as_percent_of_their_mean_size": 12.2}, "ωB97M-V on a cluster against r²SCAN+rVV10": {"on_each_member's_sign": {"agree": 2, "disagree": 0}, "on_each_pair's_order": {"agree": 1, "disagree": 0}, "mean_difference": 0.15, "mean_absolute_difference_as_percent_of_the_mean_size": 11.0, "mean_absolute_difference_in_changes_between_members_as_percent_of_their_mean_size": 20.4}}}, {"quantity": "the saddle's energy from the gas, in eV", "methods_and_checks": ["Plane-wave PAW DFT on slabs in VASP 6.6.1, with no zero-point terms. A learned potential proposed the structures, r²SCAN+rVV10 converged them, and any other method is a single point on those. Where 17 saddles from the same search were set against experiments, mostly for small molecules on silicon and metals, r²SCAN+rVV10's energy from the gas was off by 0.38 eV on average (70% of their mean size), and too low in 16. Against seven measured activation energies of eliminations from silanes, halodisilanes and germanes in the gas, r²SCAN+rVV10 with zero-point terms was off by 0.18 eV on average (8%), and missed our mark on the changes between like reactions (0.28 eV off, or about 100% of their mean size). On those molecules ωB97M-V (7%) and CCSD(T) (5%) met our marks. The highest step of one atom's removal didn't predict the measured activation energies of eight whole etches of Si and SiO₂, and missed our mark. Three of those, all by halogens or their atoms, had a stage for which no path to a stable product was found, and the other five were off by 0.8 eV on average (about 80%). These checks, and any counts of repeated searches, are from calculations in our DFT code, another code. The quickest 26 of 28 steps that were searched afresh in both codes had the same sort of outcome, though in one a search found only a part of the path. Their r²SCAN+rVV10 barriers and other energies differed by a mean 0.018 eV (under 2%), and by at most 0.05 eV but for two reaction energies (0.13 and 0.28 eV), whose searches probably found different products. The other 2 weren't compared. RPBE has no dispersion term, so can put a state that dispersion binds, as it does a large adsorbed molecule, far too high. The methods' agreement is therefore also counted without it. A value “on a cluster” is a hybrid's on the slab, corrected to the named method on a cluster that is cut from it, and so isn't independent of that hybrid's."], "members": [{"member": "to *Ge (a back bond)", "r²SCAN+rVV10": 1.15, "HSE06-D3(BJ)": 1.35, "rev-vdW-DF2": 1.16, "RPBE": 1.64, "ωB97M-V on a cluster": 1.39}, {"member": "to *GeH (a dimer bond)", "r²SCAN+rVV10": 0.67, "HSE06-D3(BJ)": 0.78, "rev-vdW-DF2": 0.62, "RPBE": 1.11, "ωB97M-V on a cluster": 0.79}], "agreement": {"margin": 0.03, "all methods but RPBE and ωB97M-V on a cluster": {"on_each_member's_sign": {"agree": 2, "disagree": 0}, "on_each_pair's_order": {"agree": 1, "disagree": 0}}, "all methods": {"on_each_member's_sign": {"agree": 2, "disagree": 0}, "on_each_pair's_order": {"agree": 1, "disagree": 0}}, "HSE06-D3(BJ) against r²SCAN+rVV10": {"on_each_member's_sign": {"agree": 2, "disagree": 0}, "on_each_pair's_order": {"agree": 1, "disagree": 0}, "mean_difference": 0.155, "mean_absolute_difference_as_percent_of_the_mean_size": 17.0, "mean_absolute_difference_in_changes_between_members_as_percent_of_their_mean_size": 18.8}, "rev-vdW-DF2 against r²SCAN+rVV10": {"on_each_member's_sign": {"agree": 2, "disagree": 0}, "on_each_pair's_order": {"agree": 1, "disagree": 0}, "mean_difference": -0.02, "mean_absolute_difference_as_percent_of_the_mean_size": 3.3, "mean_absolute_difference_in_changes_between_members_as_percent_of_their_mean_size": 12.5}, "RPBE against r²SCAN+rVV10": {"on_each_member's_sign": {"agree": 2, "disagree": 0}, "on_each_pair's_order": {"agree": 1, "disagree": 0}, "mean_difference": 0.465, "mean_absolute_difference_as_percent_of_the_mean_size": 51.1, "mean_absolute_difference_in_changes_between_members_as_percent_of_their_mean_size": 10.4}, "ωB97M-V on a cluster against r²SCAN+rVV10": {"on_each_member's_sign": {"agree": 2, "disagree": 0}, "on_each_pair's_order": {"agree": 1, "disagree": 0}, "mean_difference": 0.18, "mean_absolute_difference_as_percent_of_the_mean_size": 19.8, "mean_absolute_difference_in_changes_between_members_as_percent_of_their_mean_size": 25.0}}}, {"quantity": "the adsorption energy, in eV", "methods_and_checks": ["Plane-wave PAW DFT on slabs in VASP 6.6.1, with no zero-point terms. A learned potential proposed the structures, r²SCAN+rVV10 converged them, and any other method is a single point on those. Where 17 saddles from the same search were set against experiments, mostly for small molecules on silicon and metals, r²SCAN+rVV10's energy from the gas was off by 0.38 eV on average (70% of their mean size), and too low in 16. Against seven measured activation energies of eliminations from silanes, halodisilanes and germanes in the gas, r²SCAN+rVV10 with zero-point terms was off by 0.18 eV on average (8%), and missed our mark on the changes between like reactions (0.28 eV off, or about 100% of their mean size). On those molecules ωB97M-V (7%) and CCSD(T) (5%) met our marks. The highest step of one atom's removal didn't predict the measured activation energies of eight whole etches of Si and SiO₂, and missed our mark. Three of those, all by halogens or their atoms, had a stage for which no path to a stable product was found, and the other five were off by 0.8 eV on average (about 80%). These checks, and any counts of repeated searches, are from calculations in our DFT code, another code. The quickest 26 of 28 steps that were searched afresh in both codes had the same sort of outcome, though in one a search found only a part of the path. Their r²SCAN+rVV10 barriers and other energies differed by a mean 0.018 eV (under 2%), and by at most 0.05 eV but for two reaction energies (0.13 and 0.28 eV), whose searches probably found different products. The other 2 weren't compared. RPBE has no dispersion term, so can put a state that dispersion binds, as it does a large adsorbed molecule, far too high. The methods' agreement is therefore also counted without it. A value “on a cluster” is a hybrid's on the slab, corrected to the named method on a cluster that is cut from it, and so isn't independent of that hybrid's."], "members": [{"member": "to *Ge (a back bond)", "r²SCAN+rVV10": -0.46, "HSE06-D3(BJ)": -0.41, "rev-vdW-DF2": -0.42, "RPBE": -0.06, "ωB97M-V on a cluster": -0.43}, {"member": "to *GeH (a dimer bond)", "r²SCAN+rVV10": -0.46, "HSE06-D3(BJ)": -0.41, "rev-vdW-DF2": -0.42, "RPBE": -0.04, "ωB97M-V on a cluster": -0.42}], "agreement": {"margin": 0.03, "all methods but RPBE and ωB97M-V on a cluster": {"on_each_member's_sign": {"agree": 2, "disagree": 0}, "on_each_pair's_order": {"agree": 0, "disagree": 0, "too_close_to_tell": 1}}, "all methods": {"on_each_member's_sign": {"agree": 2, "disagree": 0}, "on_each_pair's_order": {"agree": 0, "disagree": 0, "too_close_to_tell": 1}}, "HSE06-D3(BJ) against r²SCAN+rVV10": {"on_each_member's_sign": {"agree": 2, "disagree": 0}, "on_each_pair's_order": {"agree": 0, "disagree": 0, "too_close_to_tell": 1}, "mean_difference": 0.05, "mean_absolute_difference_as_percent_of_the_mean_size": 10.9, "mean_absolute_difference_in_changes_between_members_as_percent_of_their_mean_size": null}, "rev-vdW-DF2 against r²SCAN+rVV10": {"on_each_member's_sign": {"agree": 2, "disagree": 0}, "on_each_pair's_order": {"agree": 0, "disagree": 0, "too_close_to_tell": 1}, "mean_difference": 0.04, "mean_absolute_difference_as_percent_of_the_mean_size": 8.7, "mean_absolute_difference_in_changes_between_members_as_percent_of_their_mean_size": null}, "RPBE against r²SCAN+rVV10": {"on_each_member's_sign": {"agree": 2, "disagree": 0}, "on_each_pair's_order": {"agree": 0, "disagree": 0, "too_close_to_tell": 1}, "mean_difference": 0.41, "mean_absolute_difference_as_percent_of_the_mean_size": 89.1, "mean_absolute_difference_in_changes_between_members_as_percent_of_their_mean_size": null}, "ωB97M-V on a cluster against r²SCAN+rVV10": {"on_each_member's_sign": {"agree": 2, "disagree": 0}, "on_each_pair's_order": {"agree": 0, "disagree": 0, "too_close_to_tell": 1}, "mean_difference": 0.035, "mean_absolute_difference_as_percent_of_the_mean_size": 7.6, "mean_absolute_difference_in_changes_between_members_as_percent_of_their_mean_size": null}}}, {"quantity": "the reaction energy, in eV", "methods_and_checks": ["Plane-wave PAW DFT on slabs in VASP 6.6.1, with no zero-point terms. A learned potential proposed the structures, r²SCAN+rVV10 converged them, and any other method is a single point on those. Where 17 saddles from the same search were set against experiments, mostly for small molecules on silicon and metals, r²SCAN+rVV10's energy from the gas was off by 0.38 eV on average (70% of their mean size), and too low in 16. Against seven measured activation energies of eliminations from silanes, halodisilanes and germanes in the gas, r²SCAN+rVV10 with zero-point terms was off by 0.18 eV on average (8%), and missed our mark on the changes between like reactions (0.28 eV off, or about 100% of their mean size). On those molecules ωB97M-V (7%) and CCSD(T) (5%) met our marks. The highest step of one atom's removal didn't predict the measured activation energies of eight whole etches of Si and SiO₂, and missed our mark. Three of those, all by halogens or their atoms, had a stage for which no path to a stable product was found, and the other five were off by 0.8 eV on average (about 80%). These checks, and any counts of repeated searches, are from calculations in our DFT code, another code. The quickest 26 of 28 steps that were searched afresh in both codes had the same sort of outcome, though in one a search found only a part of the path. Their r²SCAN+rVV10 barriers and other energies differed by a mean 0.018 eV (under 2%), and by at most 0.05 eV but for two reaction energies (0.13 and 0.28 eV), whose searches probably found different products. The other 2 weren't compared. RPBE has no dispersion term, so can put a state that dispersion binds, as it does a large adsorbed molecule, far too high. The methods' agreement is therefore also counted without it. A value “on a cluster” is a hybrid's on the slab, corrected to the named method on a cluster that is cut from it, and so isn't independent of that hybrid's."], "members": [{"member": "to *Ge (a back bond)", "r²SCAN+rVV10": 0.29, "HSE06-D3(BJ)": 0.48, "rev-vdW-DF2": 0.38, "RPBE": 0.78, "ωB97M-V on a cluster": 0.38}, {"member": "to *GeH (a dimer bond)", "r²SCAN+rVV10": -0.3, "HSE06-D3(BJ)": -0.18, "rev-vdW-DF2": -0.19, "RPBE": 0.27, "ωB97M-V on a cluster": -0.3}], "agreement": {"margin": 0.03, "all methods but RPBE and ωB97M-V on a cluster": {"on_each_member's_sign": {"agree": 2, "disagree": 0}, "on_each_pair's_order": {"agree": 1, "disagree": 0}}, "all methods": {"on_each_member's_sign": {"agree": 1, "disagree": 1}, "on_each_pair's_order": {"agree": 1, "disagree": 0}}, "HSE06-D3(BJ) against r²SCAN+rVV10": {"on_each_member's_sign": {"agree": 2, "disagree": 0}, "on_each_pair's_order": {"agree": 1, "disagree": 0}, "mean_difference": 0.155, "mean_absolute_difference_as_percent_of_the_mean_size": 52.5, "mean_absolute_difference_in_changes_between_members_as_percent_of_their_mean_size": 11.9}, "rev-vdW-DF2 against r²SCAN+rVV10": {"on_each_member's_sign": {"agree": 2, "disagree": 0}, "on_each_pair's_order": {"agree": 1, "disagree": 0}, "mean_difference": 0.1, "mean_absolute_difference_as_percent_of_the_mean_size": 33.9, "mean_absolute_difference_in_changes_between_members_as_percent_of_their_mean_size": 3.4}, "RPBE against r²SCAN+rVV10": {"on_each_member's_sign": {"agree": 1, "disagree": 1}, "on_each_pair's_order": {"agree": 1, "disagree": 0}, "mean_difference": 0.53, "mean_absolute_difference_as_percent_of_the_mean_size": 179.7, "mean_absolute_difference_in_changes_between_members_as_percent_of_their_mean_size": 13.6}, "ωB97M-V on a cluster against r²SCAN+rVV10": {"on_each_member's_sign": {"agree": 2, "disagree": 0}, "on_each_pair's_order": {"agree": 1, "disagree": 0}, "mean_difference": 0.045, "mean_absolute_difference_as_percent_of_the_mean_size": 15.3, "mean_absolute_difference_in_changes_between_members_as_percent_of_their_mean_size": 15.3}}}]}